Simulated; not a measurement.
{"formula": "CaY2Te3", "space_group": "P-3m1", "property": "optical response and colour of a metal", "method": {"name": "r²SCAN+rVV10", "program": "dft", "known_error": "In our tests on 21 metals, its reflectance near 633 nm missed the measured one by 4 percentage points in the median, but by 19 to 28 in copper, TiN and AuAl₂, and in an earlier test by 38 in VN."}, "notes": ["The spectrum is that of independent particles, without local fields or spin–orbit coupling. The free electrons' damping isn't calculated, but taken as 0.1 eV. The transitions between bands are smeared by 0.1 eV, and their lifetimes, which would smooth peaks and dips, are left out.", "A reflectance is a flat surface's at normal incidence, and the colour is that of its mirror reflection in daylight. They and ε are means over polarisations. The film is free-standing and has that mean ε, and the sunlight is AM1.5G. The sphere is far smaller than the wavelength, and a value for a range is a mean over photon energy. The dip is the lowest clear local minimum from 390 to 750 nm, and its place is only rough.", "The lowest plasmon is taken as the first energy at which ε₁ rises through zero with an ε₂ under 2, or under 5 if that zero is sharp. The strongest peak of energy loss can lie far higher."], "values": {"unscreened_plasma_energy_of_free_electrons_eV": 3.24, "least_unscreened_plasma_energy_over_polarisations_eV": 1.54, "polarisation_of_plasmon_and_onset": "across c", "lowest_plasmon_eV": 1.88, "interband_onset_eV": null, "width_of_clear_window_above_plasmon_eV": 0.0, "reflectance_percent": {"450 nm": 14, "550 nm": 15, "633 nm": 25, "650 nm": 29}, "permittivity_at_633_nm": {"ε1": -0.64, "ε2": 2.5}, "dip_in_reflectance": {"wavelength_nm": 510, "reflectance_percent": 9}, "interband_ε2": {"0.5 eV": 3.9, "0.75 eV": 2.4, "1 eV": 33, "1.25 eV": 14, "1.5 eV": 5.7, "2 eV": 2.2, "3 eV": 1.5, "5 eV": 8.1}, "plasmonic_quality_−ε1/ε2_at_633_nm": 0.26, "colour_CIELAB": {"L*": 47, "a*": 18, "b*": 4, "C*": 19}, "sunlight_absorbed_by_an_opaque_piece_percent": 55, "daylight_through_a_10_nm_film_percent": 82, "width_of_hyperbolic_range_eV": 0.51, "absorption_of_a_small_sphere_in_water_um2_per_um3": {"400 to 700 nm": 15, "700 to 1350 nm": 21}, "mean_interband_ε2_from_800_to_2500_nm": 12}, "structure": {"cell": {"a": 4.392, "c": 10.695}, "sites": [["Ca", "1a", 0, 0, 0], ["Y", "2d", "1/3", "2/3", 0.3454], ["Te", "1b", 0, 0, 0.5], ["Te", "2d", "1/3", "2/3", 0.8274]], "relaxed_in": "r²SCAN+rVV10", "starting_structure": "a calculated one from the Open Quantum Materials Database"}, "ground_state": {"method": "r²SCAN+rVV10", "program": "dft", "energy_above_hull_meV_per_atom": 19, "magnetic_order": "none"}, "notes_on_the_results": {"notes": ["The free electrons' plasma energy is 3.24 eV (3.8 across c and 1.5 along c). The plasmon is given for light polarised across c, where the crystal conducts best. With the transitions between bands, the lowest plasmon lies at 1.88 eV, where that polarisation's ε₁ rises through zero and ε₂, with the free electrons' part, is 1.7. By axis, the lowest plasmons are: 1.88 eV across c and 2.31 eV (a zero at 0.34 eV is too damped) along c.", "Up to 8 eV, the mean ε₂ of the transitions between bands has local peaks of 35 at 1.0 eV and 9.3 at 5.6 eV. For light polarised across c, the ε₂ of the transitions between bands is already over 1 at 0.3 eV, the lowest energy that is looked at, so no onset is given. It is over 1 at the plasmon, so no clear window, in which it would stay under 1, opens there.", "At 633 nm, by axis, ε is 0.69 + 1.7i across c and −3.3 + 4.1i along c. Depending on the polarisation, it reflects 11% across c and 52% along c, a contrast of 41 points.", "Between 0.5 and 5 eV, a small sphere of it in water absorbs with its most prominent peak at 1.62 eV, where its cross-section for each volume is 52 μm² per μm³ and ε is −3.0 + 2.3i for the polarisation that absorbs most. The sphere's plasmon needs ε₁ near −3.5 and a small ε₂.", "From 0.39 eV to 0.90 eV the crystal is hyperbolic: ε₁ is negative for one polarisation and positive for another, and in both larger in size than ε₂. The loss matters least at 0.63 eV, where ε is −40 + 8.3i across c and 25 + 1.5i along c. Its lower end is set by the positive ε₁, and just beyond it ε is 5.2 + 6.4i along c. Its upper end is set by the negative ε₁, and just beyond it ε is −9.3 + 9.8i across c."]}, "run_times": {"this_property": ["r²SCAN+rVV10 single point with independent-particle optics (6 atoms, 400 k-points, 105 bands, k·p interpolation between the k-points): 62 s on 4 vCPUs (AMD EPYC)."]}}